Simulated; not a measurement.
{"formula": "TiS2", "space_group": "P-3m1", "property": "relaxed structure and ground state", "method": {"name": "PBEsol", "program": "dft", "in_general": "The crystal is relaxed with density functional theory in a plane-wave PAW code, using PBEsol, a GGA functional, with spin. DFT starts from a learned potential's guess (PET-MAD or PET-OMat) where that lies near the starting structure, and from the starting structure too where the guess goes far. A few collinear magnetic orders are tried wherever a moment survives, and the relaxation keeps the starting symmetry unless such an order lowers it. All this is at 0 K, for perfectly ordered crystals, without zero-point energy, spin–orbit coupling, a Hubbard U or long-range dispersion forces."}, "structure": {"cell": {"a": 3.352, "c": 5.636}, "sites": [["Ti", "1a", 0, 0, 0], ["S", "2d", "1/3", "2/3", 0.2526]], "relaxed_in": "PBEsol", "starting_structure": "a measured one from the Crystallography Open Database", "before_relaxation": {"space_group": "P-3m1", "cell": {"a": 3.412, "c": 5.695}, "sites": [["Ti", "1a", 0, 0, 0], ["S", "2d", "1/3", "2/3", 0.25]]}}, "values": {"volume_Å3_per_atom": 18.28, "density_g_per_cm3": 3.39, "formation_energy_eV_per_atom": -1.351, "band_gap_eV": 0.0, "magnetic_order": "none"}, "measured": ["Measured at an unlisted temperature: a = 3.412 Å and c = 5.695 Å (Ehrlich, Zeitschrift für anorganische und allgemeine Chemie 260, 1, 1949; COD 1537865). The relaxed volume is 4.5% smaller. In the measured cell, the relaxed fractional coordinates put every atom within 0.02 Å of its measured place."], "notes_on_the_results": {"notes": ["Relaxed TiS₂: space group P-3m1, 3 atoms in the primitive cell, 18.28 Å³ per atom, 3.39 g/cm³", "Neighbours: Ti has 6 S at 2.40 Å [TiS₆ octahedron]. S has 3 Ti at 2.40 Å. The shortest Ti–Ti distance is 3.35 Å.", "The strongest bonds, judged by their lengths, form layers, and the shortest contact between those is S–S at 3.39 Å.", "Formation energy: −1.351 eV per atom, from ω-Ti (space group P6/mmm; PBEsol puts this form 14 meV per atom lower than hcp Ti) and orthorhombic S₈ (space group Fddd).", "Magnetism: no moments. No lower state came from starting with parallel spins.", "Band gap (PBEsol): none, as the valence and conduction bands overlap, by at least 0.36 eV. The density of states at the Fermi level, averaged over about 0.1 eV, is 0.18 per eV per atom."]}, "run_times": {"this_calculation": ["PBEsol single point, 4 runs (3 atoms): from 3 s (196 k-points, spin-polarised) to 3 s (756 k-points, spin-polarised, light settings) on 4 vCPUs (AMD EPYC), summing to 12 s.", "PBEsol relaxation, 3 runs (3 atoms): from 5 s (726 k-points, 9 steps) to 10 s (4,356 k-points, 6 steps) on 4 vCPUs (AMD EPYC), summing to 20 s.", "PBEsol single point with band energies, 3 runs (3 atoms, 972 k-points): from 5 s (bands at 439 k-points) to 12 s (bands at 1,510 k-points) on 4 vCPUs (AMD EPYC), summing to 22 s.", "Together these used 3.6 vCPU-minutes."]}}